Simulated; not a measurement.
{"formula": "Ba4BiSbO8", "space_group": "Cmmm", "property": "refractive index and optical absorption", "method": {"name": "r²SCAN by independent particles, moved to HSE06's gap, without excitons, local fields, phonons or spin–orbit coupling", "program": "dft", "known_error": "In our tests on 54 crystals with direct gaps over 1.2 eV, it missed the refractive index measured below the gap by 3% on average, while Abbe numbers were about a quarter too high, and absorption near the edge was often only half the measured."}, "notes": ["If p, d or f levels of Bi and Sb form a band edge, spin–orbit coupling mixes them, which can shrink the spread between polarisations.", "The onsets share the error of HSE06's gap. In our tests on 56 compounds of Tl, Pb or Bi, HSE06 without spin–orbit coupling missed the measured gap by 0.5 eV on average, and was usually too wide.", "Coordinates of k are in the reciprocal axes of the conventional cell.", "The remaining notes are on the crystal's structure and ground state.", "With spin–orbit coupling a gap in r²SCAN is usually too narrow, so it needn't be nearer the real one than the gap without."], "caution": "Some of these results are doubtful; see the notes after them.", "values": {"refractive_index_at_long_wavelengths": 2.07, "electronic_permittivity": 4.28, "refractive_index_at_589_nm": 2.14, "refractive_index_at_589_nm_by_polarisation": {"along a": 2.13, "along b": 2.16, "along c": 2.14}, "birefringence_at_long_wavelengths": 0.043, "birefringence_at_589_nm": 0.033, "abbe_number": 18, "onset_of_direct_absorption_at_1_per_μm_eV": 3.25, "onset_above_band_gap_eV": 0.56, "onset_of_direct_absorption_at_10_per_μm_eV": 3.49, "direct_absorption_at_589_nm_per_μm": 0, "efficiency_of_an_ideal_solar_cell_0.5_μm_thick_by_direct_absorption_percent": 2.0}, "structure": {"cell": {"a": 6.031, "b": 13.495, "c": 6.089}, "sites": [["Ba", "4i", 0, 0.355, 0], ["Ba", "4j", 0, 0.1482, 0.5], ["Bi", "2a", 0, 0, 0], ["Sb", "2c", 0.5, 0, 0.5], ["O", "4i", 0, 0.1721, 0], ["O", "4j", 0, 0.3488, 0.5], ["O", "8o", 0.2647, 0, 0.2723]], "relaxed_in": "r²SCAN", "starting_structure": "a guess, made by putting other elements into another crystal's structure, and relaxing or resizing it with learned potentials"}, "ground_state": {"method": "r²SCAN", "program": "dft", "energy_above_hull_meV_per_atom": 5, "magnetic_order": "none"}, "notes_on_the_results": {"notes": ["Every transition is moved up by 0.67 eV, which makes the least direct gap 3.23 eV, as in HSE06. The band gap in HSE06 is 2.69 eV, and without phonons nothing is absorbed between the two.", "The transition across r²SCAN's least direct gap, at the zone-boundary point k = (0, 0, 0.5), is allowed: its Kane energy 2|p|²/m is 1.12 eV, as a mean over polarisations (0.00 along a, 0.00 along b and 3.4 along c).", "Some polarisation reaches 1 per μm at 3.23 eV, and at 4.68 eV all of them do, a spread of 1.45 eV. By axis, it is first reached at 3.42 eV along a, 4.68 eV along b and 3.23 eV along c.", "Up to 10 eV, the mean ε₂, smoothed, has peaks of 1.4 at 3.7 eV, 5.4 at 5.6 eV, 4.6 at 7.1 eV and 5.2 at 8.5 eV.", "Sunlight (AM1.5G) offers 4.0 mA/cm² above the band gap of 2.69 eV, of which a film 500 nm thick on a mirror, with no reflection at its front, absorbs 0.9 by direct transitions. With only the radiative loss of a perfect absorber with that gap, a film's efficiency would be 2.0%. With so indirect a gap a real film also absorbs with a phonon's help, as silicon does, and could be far more efficient.", "Spin–orbit coupling, which is left out, narrows the least direct gap by 0.21 eV, and may move the onsets by as much.", "The remaining notes are on the crystal's structure and ground state.", "Without spin–orbit coupling, a wide gap in r²SCAN of an oxide of Bi is typically within about 10% of the measured edge of absorption."]}, "run_times": {"this_property": ["HSE06 single point with band energies (14 atoms, 36 k-points, bands at 4 k-points): 12 s on 16 vCPUs (AMD EPYC).", "r²SCAN single point with independent-particle optics, 2 runs (14 atoms, 96 k-points): 17 s (1 k-point for the optics, 45 empty bands) and 8.1 min (70 empty bands) on 4 vCPUs (AMD EPYC).", "Together these used 37 vCPU-minutes."]}}